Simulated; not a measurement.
{"formula": "NpHS", "space_group": "P-6m2", "property": "electric field gradients and quadrupole couplings", "method": {"name": "r²SCAN", "program": "dft", "known_error": "In our tests on 74 crystals, none a known magnet or with a U, 83 quadrupole couplings lay typically 10% from the measured ones, but small ones can be far off, and in four salts with nearly degenerate d orbitals Fe's Mössbauer splittings were mostly 1.6 to 3 times too large."}, "notes": ["The gradients are for atoms at rest. Vzz is the tensor's principal value of largest size. A coupling is the size of eQVzz/h, for the isotope's tabulated quadrupole moment Q (Stone, IAEA, INDC(NDS)-0833, 2021).", "Spin–orbit coupling is left out, which can move the gradients at and beside Np. In our tests it moved some heavy elements' by next to nothing, and Bi's in Bi₂Se₃ by over half.", "The gradients are those of the magnetic state, whose order, uneven filling of the orbitals or slight distortion can give a site a gradient or an asymmetry that the structure's symmetry forbids. Where it makes a site's atoms differ, the largest is given. An NQR line leaves out the hyperfine field of that order, which would split it.", "Our tests had no ²H.", "The remaining notes are on the crystal's structure and ground state.", "A partly filled 5f shell has several states in r²SCAN, and a calculation can end in one that is up to 0.1 eV per atom above the lowest, with another gap and another ranking of the magnetic orders.", "The ground state's moments on neptunium are the spins alone, without the orbital moments that spin–orbit coupling brings. The real moments on neptunium, and their order, may be quite different, or they may vanish.", "r²SCAN puts the filled 5f levels of neptunium too high and the empty ones too low, so the real gap may be much wider than r²SCAN's.", "With spin–orbit coupling a gap in r²SCAN is usually too narrow, so it needn't be nearer the real one than the gap without.", "r²SCAN can choose the wrong magnetic order, or give one to a crystal that really has none."], "caution": "The crystal's structure or ground state is in some doubt; see the notes after the results.", "values": {"sites": {"Np": {"Vzz_1e21_V_per_m2": null}, "H": {"Vzz_1e21_V_per_m2": -0.55, "asymmetry": 0.14, "isotope": "2H", "quadrupole_coupling_size_MHz": 0.038, "highest_NQR_line_MHz": 0.03}, "S": {"Vzz_1e21_V_per_m2": 1.5, "asymmetry": 0.17, "Vzz_axis": "along c", "isotope": "33S", "quadrupole_coupling_size_MHz": 2.51, "highest_NQR_line_MHz": 1.26}}}, "structure": {"cell": {"a": 3.871, "c": 3.837}, "sites": [["Np", "1a", 0, 0, 0], ["H", "1c", "1/3", "2/3", 0], ["S", "1f", "2/3", "1/3", 0.5]], "relaxed_in": "r²SCAN", "starting_structure": "a calculated one, made by putting other elements into a structure from the Materials Project or the Crystallography Open Database and relaxing it with the learned potential PET-OMat"}, "ground_state": {"method": "r²SCAN", "program": "dft", "energy_above_hull_meV_per_atom": 0, "magnetic_order": "antiferromagnetic", "kind_of_order_is_decided_in_this_method": false}, "notes_on_the_results": {"notes": ["In 10²¹ V/m², Vzz comes out as +17.0 (asymmetry 0.05) at Np. That isn't given as a value, since the f shell may be partly filled, and this calculation can't be relied on for which of its orbitals are filled.", "By Löwdin's projections, S's p orbital along the axis of Vzz holds 1.49 electrons, and the two across it 1.54 each on average. These counts move charge from anions to cations, so they compare only between sites with like neighbours, and to about 0.03 electron. In our tests an imbalance of under 0.2 electron followed the gradient poorly.", "The remaining notes are on the crystal's structure and ground state.", "In its magnetic order, a distortion strains the crystal by up to 0.2% and shifts atoms by up to 0.03 Å, which is averaged out in the structure that is given.", "Its orders lie further apart than couplings of spins could put them, mostly by their fillings of the 5f orbitals, so the order is in doubt."]}, "run_times": {"this_property": ["r²SCAN single point with electric field gradients (12 atoms, 200 k-points, spin-polarised): 1.9 min on 4 vCPUs (Intel Xeon).", "r²SCAN single point (12 atoms, 200 k-points, spin-polarised): 2.0 min on 4 vCPUs (Intel Xeon).", "Together these used 16 vCPU-minutes."]}}